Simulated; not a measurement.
{"material": "Au₂Bi on AlN(000-1)", "family": "contacts to nitride semiconductors", "design": {"semiconductor": "AlN", "face": "(000-1)", "contact": "Au2Bi"}, "name": "Au₂Bi on AlN(000-1)", "semiconductor": "AlN", "semiconductor_face": "(000-1)", "contact": "Au2Bi", "contact_structure": "relaxed from COD 9013900", "contact_space_group": "Fd-3m", "spin": "none, so any magnetic order is left out", "terminating_element": null, "segregated_element": null, "method": "Periodic cells of alternating semiconductor and contact, each with two interfaces and its own orientation of the contact, which takes the strain. The learned potential PET-MAD chose each cell's endings and arrangement. Our DFT code then relaxed all but the semiconductor's middle in r²SCAN (PAW, 480 eV). A barrier joins r²SCAN's Fermi level to the bulk's HSE06 band edges through the electrostatic potential in that middle, with spin–orbit coupling in the valence edge. It is the named face's, and the interface energy is the mean of that face's and the opposite one's. The interface energy is against the bulk semiconductor and the strained contact, whose strain energy is the learned potential's, at the chemical potentials given, which are in the middle of any range that is left free, and against the pure element for any added atoms. That with no reservoir has each cell at the potentials that favour it least, of those that the two crystals allow. A relaxation has settled once its forces are under 0.12 eV/Å and the next step promises under 0.03 eV, or once they are under 0.35 eV/Å and two steps have gained under 0.03 eV.", "check_against_measurements": {"summary": "This method failed its comparison with measurements on such contacts. Against published electron barriers of 13 contacts on GaN and AlN, it was 1.16 eV off (root mean square), though studies of n-type and p-type layers differ by more than that among themselves. Within one study, the difference between two contacts was 1.00 eV off, which is worse than the 0.42 eV of predicting none. AlGaN₂, BN, most compounds and interface energies are unchecked. That comparison came before the search was made to favour stoichiometric faces, and a rerun of most of its cases was still worse than predicting none. The calculated gaps of GaN and AlN are 3.15 and 5.61 eV, against a measured 3.43 (Liu et al., MRS Proceedings) and 6.02 (Physical Review B 82, 075208, 2010). So these values are this method's, and aren't known to be a real contact's.", "properties": {}}, "notes": ["with one cell, the barrier is that of the arrangement found, and another search could give a different one", "on this polar face the barrier is rough, as the potential's slope in the semiconductor's middle is followed in a straight line to the face", "every interface is clean and at 0 K; the search lets the outer 3 to 4 Å of each crystal mix, which for a reactive metal can take up most or all of the contact, as that may be only 11 Å thick", "the search is short and can miss the lowest arrangement, and the barriers have no image lowering or band bending", "the k-mesh is shifted to leave out the zone's centre, so states at a band's very edge aren't sampled; a negative barrier means that the Fermi level lies in the band, and its size is rough", "VASP supplied the band edges' small steps from the k-mesh to the true extrema, and the spin–orbit shift", "in choosing the cells, any more or less N than a stoichiometric face has was priced at whichever end of the semiconductor's range of chemical potentials favours it least", "the search could add or remove outer atoms, so the element that meets the contact needn't be the one that usually ends this face"], "electron_barrier_eV": 3.52, "hole_barrier_eV": 2.09, "hse06_band_gap_eV": 5.61, "interface_energy_J_per_m2": 1.43, "interface_energy_with_no_reservoir_J_per_m2": 1.44, "values_are": "means over the cells", "cells_without_a_result": 0, "barrier_standard_error_eV": 0.27, "barrier_standard_error_is": "from the 0.27 eV by which such a contact's cells usually scatter", "chemical_potentials_against_the_elements_eV": {"Al": -1.63, "N": -1.63, "Au": 0.02, "Bi": 0.02}, "cells": [{"contact_face": "(111)", "contact_strains_percent": [-5.2, -5.2], "area_angstrom2": 25.1, "formula": "Al27Au11Bi5N27", "electron_barrier_eV": 3.52, "hole_barrier_eV": 2.09, "interface_energy_J_per_m2": 1.43, "rough_electron_barrier_at_the_opposite_face_eV": 2.34, "k_mesh": [6, 6, 1], "largest_force_eV_per_angstrom": 0.096, "relaxation_settled": true, "thickest_mixed_layer_angstrom": 0.0, "contact_atoms": 16, "contact_atoms_over_3.6_angstrom_from_the_semiconductors": 10, "structure_from_the_learned_potential": {"lattice_angstrom": [[4.659, 2.69, 0.0], [-4.659, 2.69, 0.0], [-0.125, 0.503, 37.105]], "species": ["Au", "Bi", "Au", "Au", "Au", "Al", "Al", "Al", "N", "N", "N", "Al", "Al", "Al", "N", "N", "N", "Al", "Al", "Al", "N", "N", "N", "Al", "Al", "Al", "N", "N", "N", "Al", "Al", "Al", "N", "N", "N", "Al", "Al", "Al", "N", "N", "N", "Al", "Al", "Al", "N", "N", "N", "Al", "Al", "Al", "N", "N", "N", "Al", "Al", "Al", "N", "N", "N", "Au", "Au", "Bi", "Au", "Bi", "Au", "Au", "Au", "Bi", "Au", "Bi"], "cartesian_positions_angstrom": [[3.237, 3.082, -15.349], [1.366, 0.915, -14.416], [-0.808, 2.148, -12.71], [3.591, 2.139, -12.552], [1.399, 3.73, -12.652], [-1.528, 2.691, -10.275], [-0.026, 5.352, -10.244], [1.562, 2.714, -10.259], [1.547, 0.893, -9.75], [-1.55, 0.907, -9.64], [0.007, 3.575, -9.627], [1.552, 0.897, -7.766], [-1.555, 0.902, -7.723], [0.001, 3.584, -7.718], [-4.653, 2.696, -7.183], [-1.563, 2.697, -7.178], [1.555, 2.679, -7.18], [-1.557, 2.692, -5.259], [0.005, 0.002, -5.261], [1.555, 2.686, -5.26], [1.552, 0.898, -4.685], [-1.552, 0.896, -4.694], [-0.0, 3.586, -4.695], [1.553, 0.897, -2.781], [-1.553, 0.897, -2.781], [0.0, 3.586, -2.781], [-1.553, 2.69, -2.193], [0.0, 0.0, -2.193], [1.553, 2.69, -2.193], [-1.553, 2.69, -0.294], [0.0, 0.0, -0.294], [1.553, 2.69, -0.294], [1.553, 0.897, 0.294], [-1.553, 0.897, 0.294], [0.0, 3.586, 0.294], [1.553, 0.897, 2.193], [-1.553, 0.897, 2.193], [0.0, 3.586, 2.193], [-1.553, 2.69, 2.781], [0.0, 0.0, 2.781], [1.553, 2.69, 2.781], [-1.55, 2.688, 4.682], [0.0, -0.001, 4.683], [1.555, 2.692, 4.683], [1.554, 0.896, 5.267], [-1.551, 0.896, 5.278], [0.0, 3.586, 5.275], [1.555, 0.895, 7.165], [0.002, 3.586, 7.176], [-1.551, 0.896, 7.18], [1.553, 2.682, 7.762], [0.008, 0.002, 7.764], [-1.555, 2.693, 7.766], [1.553, 2.703, 9.662], [-0.007, 5.368, 9.666], [-1.537, 2.682, 9.669], [0.002, 3.584, 10.208], [3.108, 3.58, 10.19], [1.555, 0.897, 10.251], [0.03, 3.618, 12.398], [-1.526, 0.923, 12.375], [1.555, 0.95, 12.502], [0.101, 3.743, 15.03], [-1.416, 1.363, 15.074], [-3.518, 3.296, 16.326], [-1.181, 4.375, 17.419], [1.262, 3.222, 17.568], [-1.039, 1.725, 18.934], [2.007, 1.484, 19.824], [0.563, 4.402, 20.518]]}, "structure_relaxed_in_r2scan": {"lattice_angstrom": [[4.659, 2.69, 0.0], [-4.659, 2.69, 0.0], [-0.105, 0.503, 37.079]], "species": ["Au", "Bi", "Au", "Au", "Au", "Al", "Al", "Al", "N", "N", "N", "Al", "Al", "Al", "N", "N", "N", "Al", "Al", "Al", "N", "N", "N", "Al", "Al", "Al", "N", "N", "N", "Al", "Al", "Al", "N", "N", "N", "Al", "Al", "Al", "N", "N", "N", "Al", "Al", "Al", "N", "N", "N", "Al", "Al", "Al", "N", "N", "N", "Al", "Al", "Al", "N", "N", "N", "Au", "Au", "Bi", "Au", "Bi", "Au", "Au", "Au", "Bi", "Au", "Bi"], "cartesian_positions_angstrom": [[3.184, 3.101, -15.354], [1.284, 0.93, -14.377], [-0.778, 2.146, -12.688], [3.492, 2.133, -12.514], [1.375, 3.844, -12.626], [-1.526, 2.691, -10.286], [-0.03, 5.353, -10.252], [1.568, 2.719, -10.282], [1.546, 0.897, -9.747], [-1.55, 0.909, -9.628], [0.01, 3.577, -9.623], [1.553, 0.898, -7.787], [-1.553, 0.902, -7.736], [0.004, 3.583, -7.734], [-4.65, 2.695, -7.177], [-1.562, 2.698, -7.173], [1.557, 2.679, -7.172], [-1.557, 2.694, -5.266], [0.005, 0.003, -5.268], [1.555, 2.684, -5.266], [1.552, 0.896, -4.68], [-1.552, 0.898, -4.69], [0.002, 3.587, -4.691], [1.553, 0.897, -2.781], [-1.553, 0.897, -2.781], [0.0, 3.586, -2.781], [-1.553, 2.69, -2.193], [0.0, 0.0, -2.193], [1.553, 2.69, -2.193], [-1.553, 2.69, -0.294], [0.0, 0.0, -0.294], [1.553, 2.69, -0.294], [1.553, 0.897, 0.294], [-1.553, 0.897, 0.294], [0.0, 3.586, 0.294], [1.553, 0.897, 2.193], [-1.553, 0.897, 2.193], [0.0, 3.586, 2.193], [-1.553, 2.69, 2.781], [0.0, 0.0, 2.781], [1.553, 2.69, 2.781], [-1.558, 2.683, 4.683], [-0.007, -0.006, 4.684], [1.548, 2.686, 4.684], [1.547, 0.89, 5.262], [-1.559, 0.89, 5.272], [-0.007, 3.58, 5.271], [1.542, 0.884, 7.16], [-0.011, 3.575, 7.176], [-1.564, 0.886, 7.178], [1.541, 2.668, 7.754], [-0.005, -0.009, 7.754], [-1.572, 2.683, 7.757], [1.537, 2.684, 9.66], [-0.028, 5.356, 9.659], [-1.561, 2.665, 9.665], [-0.017, 3.568, 10.176], [3.088, 3.565, 10.175], [1.534, 0.878, 10.257], [0.069, 3.627, 12.358], [-1.491, 0.971, 12.381], [1.502, 0.904, 12.505], [0.222, 3.894, 14.964], [-1.261, 1.517, 15.074], [-3.328, 3.281, 16.435], [-1.043, 4.577, 17.394], [1.277, 3.21, 17.524], [-1.019, 1.824, 18.982], [2.002, 1.557, 19.765], [0.571, 4.51, 20.485]]}}], "run_times": ["structure search with the learned potential PET-MAD (70 atoms): 477 s on 16 vCPUs (AMD EPYC).", "r²SCAN relaxation in our DFT code (70 atoms): 177 s on 16 vCPUs (Intel Xeon).", "r²SCAN single point in our DFT code (70 atoms): 97 s on 16 vCPUs (AMD EPYC)."]}